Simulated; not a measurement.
{"formula": "C2H8AuBrN4S2", "space_group": "C2/c", "property": "effective masses", "method": {"name": "r²SCAN+rVV10 without spin–orbit coupling or phonons, as the bare bands' conductivity masses, averaged over each edge's carriers at 300 K", "program": "The DFT code and BoltzTraP2 26.3.1", "known_error": "We have no test on crystals of molecules, whose masses depend strongly on the functional, and whose real carriers often hop as small polarons."}, "notes": ["A carrier's mass is the harmonic mean over directions.", "The distance to the next band is the least at one k-point, among the states within 0.1 eV of the edge.", "Spin–orbit coupling on its heavy atoms can change the masses markedly.", "The remaining notes are on the crystal's structure and ground state.", "In a crystal of molecules, the gap in r²SCAN+rVV10 was typically 35 to 45% narrower than by G₀W₀ in our tests.", "With spin–orbit coupling a gap in r²SCAN+rVV10 is usually too narrow, so it needn't be nearer the real one than the gap without."], "structure": {"cell": {"a": 8.613, "b": 16.118, "c": 6.469, "beta": 98.06}, "sites": [["Au", "4a", 0, 0, 0], ["C", "8f", 0.2414, 0.1375, 0.206], ["N", "8f", 0.1823, 0.4298, 0.718], ["N", "8f", 0.2127, 0.2889, 0.7165], ["H", "8f", 0.1024, 0.4254, 0.5864], ["H", "8f", 0.1213, 0.284, 0.5997], ["H", "8f", 0.2141, 0.4866, 0.7746], ["H", "8f", 0.2219, 0.2623, 0.2418], ["S", "8f", 0.0888, 0.1343, 0.003], ["Br", "4e", 0, 0.3689, 0.25]], "relaxed_in": "r²SCAN+rVV10", "starting_structure": "a measured one from the Crystallography Open Database"}, "values": {"electron_mass_mₑ": 1.2, "electron_masses_by_direction_mₑ": {"at 3° from c": 0.44, "at 3° from the normal to the bc plane": 6.6, "along b": 42}, "electron_density_of_states_mass_mₑ": 2.9, "effective_density_of_conduction_states_at_300_K_per_cm3": 1.3e+20, "conduction_bottom_at": "Γ", "distance_to_the_next_conduction_band_eV": 0.16, "hole_mass_mₑ": 0.82, "hole_masses_by_direction_mₑ": {"along c": 0.28, "along b": 14, "normal to the bc plane": 48}, "hole_density_of_states_mass_mₑ": 3.1, "effective_density_of_valence_states_at_300_K_per_cm3": 1.4e+20, "valence_top_at": "Γ", "distance_to_the_next_valence_band_eV": 0.09}, "ground_state": {"method": "r²SCAN+rVV10", "program": "dft", "energy_above_hull_meV_per_atom": 49, "magnetic_order": "none"}, "run_times": {"this_property": ["r²SCAN+rVV10 single point with band energies, 7 runs (36 atoms, 24 k-points): from 9 s (bands at 1 k-point) to 35 s (bands at 320 k-points) on 16 vCPUs, summing to 2.5 min.", "BoltzTraP2, band interpolation and Boltzmann transport (36 atoms, 6 bands, 789 irreducible k-points): 19 s on 4 vCPUs (AMD EPYC).", "Together these used 41 vCPU-minutes."]}}